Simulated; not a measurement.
{"material": "ScSi on CdSe(000-1)", "family": "semiconductors under one contact", "design": {"semiconductor": "CdSe", "face": "(000-1)", "contact": "ScSi"}, "name": "ScSi on CdSe(000-1)", "semiconductor": "CdSe", "semiconductor_face": "(000-1)", "contact": "ScSi", "contact_structure": "CrB type", "contact_space_group": "Cmcm", "spin": "none, so any magnetic order is left out", "terminating_element": null, "segregated_element": null, "method": "Periodic cells of alternating semiconductor and contact, each with two interfaces and its own orientation of the contact, which takes the strain. The learned potential PET-MAD chose each cell's endings and arrangement. Our DFT code then relaxed all but the semiconductor's middle in r²SCAN (PAW, 480 eV). A barrier joins r²SCAN's Fermi level to the bulk's HSE06 band edges through the electrostatic potential in that middle, with spin–orbit coupling in the valence edge. It is the named face's, and the interface energy is the mean of that face's and the opposite one's. The interface energy is against the bulk semiconductor and the strained contact, whose strain energy is the learned potential's, at the chemical potentials given, which are in the middle of any range that is left free, and against the pure element for any added atoms. That with no reservoir has each cell at the potentials that favour it least, of those that the two crystals allow. A relaxation has settled once its forces are under 0.12 eV/Å and the next step promises under 0.03 eV, or once they are under 0.35 eV/Å and two steps have gained under 0.03 eV.", "check_against_measurements": {"summary": "The calculated electron barriers were compared with 84 published values, for cleanly laid metals and a few silicides on 16 semiconductors, and their difference between two semiconductors under one contact was 0.42 eV off (root mean square), or 0.38 eV without two partly finished cases. Diamond, SiC, GaN and ZnO were then set aside, as their barriers had been 0.6 to 1.2 eV off in separate checks of changing the contact, and on the other eleven it was 0.30 eV off, against 0.58 eV for predicting none, with barriers that were 0.16 eV too low on average, and nearly 0.4 eV on ZnS, ZnTe and CdTe. The difference between two contacts on one III–V crystal was worse than predicting none, and so was that between two nitrides or other such compounds on Si or Ge. On Ge, counting a later comparison, six of the seven contacts that were calculated under 0.35 eV measure 0.49 to 0.60. The ordered alloys, InAs, GaSb, AlSb, AlP, BP, BAs, BeTe, CdSe, the polar faces of CdS, compound contacts on any of these but Si and Ge, hole barriers, interface energies and the effect of changing the face are unchecked.", "properties": {"electron barrier": {"bar": "missed, with an error in a change of 0.42 eV, against a bar of 0.40 and 1.50 for predicting no change, once two partly finished cases are counted", "least_change_taken_as_resolved": "0.45 eV"}}, "failed": {"a barrier's change between two contacts on one III–V crystal": "an error in a change of 0.22 eV, against a bar of 0.40 and 0.17 for predicting no change", "a barrier's change between two nitrides or other such compounds on Si or Ge": "an error in a change of 0.36 eV, against a bar of 0.40 and 0.26 for predicting no change"}}, "notes": ["on this polar face the barrier is rough, as the potential's slope in the semiconductor's middle is followed in a straight line to the face", "every interface is clean and at 0 K; the search lets the outer 3 to 4 Å of each crystal mix, which for a reactive metal can take up most or all of the contact, as that may be only 11 Å thick", "the search is short and can miss the lowest arrangement, and the barriers have no image lowering or band bending", "the k-mesh is shifted to leave out the zone's centre, so states at a band's very edge aren't sampled; a negative barrier means that the Fermi level lies in the band, and its size is rough", "VASP supplied the band edges' small steps from the k-mesh to the true extrema, and the spin–orbit shift", "the search could add or remove outer atoms, so the element that meets the contact needn't be the one that usually ends this face"], "caution": "Some of these results are doubtful; see the notes after them.", "electron_barrier_eV": -0.15, "hole_barrier_eV": 1.56, "hse06_band_gap_eV": 1.41, "interface_energy_J_per_m2": -1.07, "interface_energy_with_no_reservoir_J_per_m2": 0.32, "values_are": "means over the cells", "cells_without_a_result": 0, "barrier_standard_error_eV": 0.22, "barrier_standard_error_is": "from these cells' scatter", "chemical_potentials_against_the_elements_eV": {"Cd": -0.76, "Se": -0.76, "Sc": -0.89, "Si": -0.89}, "cells": [{"contact_face": "(010)", "contact_strains_percent": [-1.1, -5.7], "area_angstrom2": 81.8, "formula": "Cd35Sc34Se42Si24", "electron_barrier_eV": 0.07, "hole_barrier_eV": 1.34, "interface_energy_J_per_m2": -1.15, "rough_electron_barrier_at_the_opposite_face_eV": -0.77, "depth_of_the_deepest_atom_whose_bonding_differs_from_the_bulks_angstrom": 3.5, "k_mesh": [4, 4, 1], "largest_force_eV_per_angstrom": 0.053, "relaxation_settled": true, "thickest_mixed_layer_angstrom": 0.0, "contact_atoms": 58, "contact_atoms_over_3.6_angstrom_from_the_semiconductors": 36, "structure_from_the_learned_potential": {"lattice_angstrom": [[6.519, 3.764, 0.0], [-8.692, 7.528, 0.0], [6.966, -2.325, 39.987]], "species": ["Si", "Si", "Si", "Si", "Si", "Si", "Sc", "Sc", "Sc", "Sc", "Sc", "Sc", "Sc", "Sc", "Sc", "Sc", "Sc", "Se", "Se", "Se", "Se", "Se", "Se", "Cd", "Cd", "Cd", "Cd", "Cd", "Se", "Se", "Se", "Se", "Se", "Cd", "Cd", "Cd", "Cd", "Cd", "Se", "Se", "Se", "Se", "Se", "Cd", "Cd", "Cd", "Cd", "Cd", "Se", "Se", "Se", "Se", "Se", "Cd", "Cd", "Cd", "Cd", "Cd", "Se", "Se", "Se", "Se", "Se", "Cd", "Cd", "Cd", "Cd", "Cd", "Se", "Se", "Se", "Se", "Se", "Cd", "Cd", "Cd", "Cd", "Cd", "Se", "Se", "Se", "Se", "Se", "Cd", "Cd", "Cd", "Cd", "Cd", "Se", "Se", "Se", "Se", "Se", "Se", "Sc", "Sc", "Sc", "Sc", "Sc", "Sc", "Sc", "Sc", "Sc", "Sc", "Sc", "Si", "Si", "Si", "Si", "Si", "Si", "Si", "Si", "Si", "Si", "Si", "Si", "Sc", "Sc", "Sc", "Sc", "Sc", "Sc", "Sc", "Sc", "Sc", "Sc", "Sc", "Sc", "Si", "Si", "Si", "Si", "Si", "Si"], "cartesian_positions_angstrom": [[-1.278, 6.745, -15.41], [3.794, 5.501, -15.296], [-6.341, 8.002, -15.289], [0.532, 3.619, -15.298], [-3.085, 9.879, -15.287], [-4.531, 4.869, -15.276], [-1.99, 4.25, -14.691], [-3.795, 7.376, -14.683], [3.067, 2.993, -14.672], [-0.184, 1.097, -14.672], [-0.555, 9.237, -14.675], [1.242, 6.127, -14.681], [0.534, 3.642, -12.613], [-3.067, 9.875, -12.604], [3.795, 5.511, -12.595], [-6.333, 8.002, -12.589], [-4.531, 4.871, -12.599], [-1.997, 4.258, -11.948], [-3.797, 7.375, -11.941], [1.272, 6.139, -11.937], [-0.533, 9.263, -11.932], [-0.183, 1.109, -11.865], [3.074, 2.997, -11.866], [0.038, 7.55, -9.596], [-4.276, 7.521, -9.214], [-2.135, 3.823, -9.216], [2.18, 3.774, -9.18], [-8.681, 7.526, -9.174], [2.217, 1.24, -8.455], [-4.368, 5.0, -8.485], [-2.097, 8.768, -8.464], [4.355, 5.062, -8.458], [0.028, 5.096, -8.467], [2.173, 1.255, -5.757], [-4.346, 5.018, -5.757], [-2.173, 8.782, -5.757], [4.346, 5.018, -5.757], [0.0, 5.018, -5.757], [-4.346, 7.528, -4.877], [-2.173, 3.764, -4.877], [0.0, 7.528, -4.877], [0.0, 0.0, -4.877], [2.173, 3.764, -4.877], [-4.346, 7.528, -2.212], [-2.173, 3.764, -2.212], [0.0, 7.528, -2.212], [0.0, 0.0, -2.212], [2.173, 3.764, -2.212], [2.173, 1.255, -1.332], [-4.346, 5.018, -1.332], [-2.173, 8.782, -1.332], [4.346, 5.018, -1.332], [0.0, 5.018, -1.332], [2.173, 1.255, 1.332], [-4.346, 5.018, 1.332], [-2.173, 8.782, 1.332], [4.346, 5.018, 1.332], [0.0, 5.018, 1.332], [-4.346, 7.528, 2.212], [-2.173, 3.764, 2.212], [0.0, 7.528, 2.212], [0.0, 0.0, 2.212], [2.173, 3.764, 2.212], [-4.346, 7.528, 4.877], [-2.173, 3.764, 4.877], [0.0, 7.528, 4.877], [0.0, 0.0, 4.877], [2.173, 3.764, 4.877], [2.173, 1.255, 5.757], [-4.346, 5.018, 5.757], [-2.173, 8.782, 5.757], [4.346, 5.018, 5.757], [0.0, 5.018, 5.757], [2.216, 1.179, 8.389], [-4.3, 5.053, 8.377], [-2.232, 8.745, 8.448], [4.347, 4.91, 8.405], [0.097, 4.942, 8.35], [0.01, 7.498, 9.206], [2.161, 3.678, 9.413], [-2.122, 3.747, 9.36], [-4.344, 7.471, 9.521], [0.012, 0.05, 9.466], [0.149, 2.379, 10.848], [-1.503, 5.439, 11.577], [-4.263, 5.927, 11.87], [0.432, 7.612, 11.917], [-0.099, 3.265, 13.361], [-1.218, 8.834, 14.643], [-4.455, 6.986, 14.651], [2.431, 2.55, 14.725], [5.69, 4.439, 14.728], [-2.626, 3.771, 14.746], [0.644, 5.635, 14.771], [1.338, 8.198, 15.202], [-1.906, 6.299, 15.299], [-3.727, 9.477, 15.341], [-7.002, 7.579, 15.353], [3.17, 5.046, 15.37], [-1.19, 8.821, 17.428], [-4.448, 6.941, 17.434], [-2.617, 3.798, 17.451], [2.411, 2.553, 17.452], [5.7, 4.45, 17.456], [0.617, 5.667, 17.464], [1.35, 8.191, 18.015], [-1.911, 6.308, 18.032], [-6.985, 7.573, 18.046], [3.158, 5.057, 18.053], [-3.729, 9.456, 18.05], [-0.102, 3.178, 18.175], [-6.075, 5.993, 19.622], [-2.819, 7.874, 19.628], [0.808, 1.598, 19.673], [4.062, 3.484, 19.639], [-1.015, 4.754, 19.674], [2.247, 6.631, 19.631], [-2.091, 10.376, 20.299], [-5.347, 8.498, 20.314], [-1.745, 2.231, 20.326], [1.536, 4.123, 20.34], [-3.55, 5.371, 20.314], [-0.283, 7.259, 20.314], [-6.073, 5.996, 22.418], [-2.82, 7.87, 22.419], [0.813, 1.609, 22.429], [4.052, 3.481, 22.411], [-1.008, 4.748, 22.445], [2.245, 6.626, 22.428], [-2.091, 10.377, 23.07], [-5.352, 8.505, 23.11], [-1.739, 2.239, 23.083], [1.528, 4.115, 23.121], [-3.545, 5.368, 23.108], [-0.283, 7.253, 23.107]]}, "structure_relaxed_in_r2scan": {"lattice_angstrom": [[6.519, 3.764, 0.0], [-8.692, 7.528, 0.0], [6.972, -2.321, 39.947]], "species": ["Si", "Si", "Si", "Si", "Si", "Si", "Sc", "Sc", "Sc", "Sc", "Sc", "Sc", "Sc", "Sc", "Sc", "Sc", "Sc", "Se", "Se", "Se", "Se", "Se", "Se", "Cd", "Cd", "Cd", "Cd", "Cd", "Se", "Se", "Se", "Se", "Se", "Cd", "Cd", "Cd", "Cd", "Cd", "Se", "Se", "Se", "Se", "Se", "Cd", "Cd", "Cd", "Cd", "Cd", "Se", "Se", "Se", "Se", "Se", "Cd", "Cd", "Cd", "Cd", "Cd", "Se", "Se", "Se", "Se", "Se", "Cd", "Cd", "Cd", "Cd", "Cd", "Se", "Se", "Se", "Se", "Se", "Cd", "Cd", "Cd", "Cd", "Cd", "Se", "Se", "Se", "Se", "Se", "Cd", "Cd", "Cd", "Cd", "Cd", "Se", "Se", "Se", "Se", "Se", "Se", "Sc", "Sc", "Sc", "Sc", "Sc", "Sc", "Sc", "Sc", "Sc", "Sc", "Sc", "Si", "Si", "Si", "Si", "Si", "Si", "Si", "Si", "Si", "Si", "Si", "Si", "Sc", "Sc", "Sc", "Sc", "Sc", "Sc", "Sc", "Sc", "Sc", "Sc", "Sc", "Sc", "Si", "Si", "Si", "Si", "Si", "Si"], "cartesian_positions_angstrom": [[-1.282, 6.744, -15.345], [3.796, 5.494, -15.283], [-6.348, 8.012, -15.272], [0.523, 3.624, -15.255], [-3.082, 9.876, -15.238], [-4.533, 4.872, -15.226], [-1.992, 4.236, -14.687], [-3.812, 7.39, -14.676], [3.064, 2.994, -14.679], [-0.189, 1.101, -14.674], [-0.557, 9.249, -14.667], [1.25, 6.122, -14.677], [0.518, 3.636, -12.582], [-3.08, 9.866, -12.572], [3.797, 5.513, -12.593], [-6.333, 8.003, -12.587], [-4.538, 4.871, -12.541], [-2.005, 4.257, -11.908], [-3.804, 7.369, -11.902], [1.272, 6.123, -11.924], [-0.548, 9.273, -11.915], [-0.187, 1.112, -11.841], [3.072, 2.992, -11.846], [0.036, 7.54, -9.675], [-4.253, 7.509, -9.214], [-2.137, 3.849, -9.215], [2.192, 3.774, -9.224], [-8.673, 7.533, -9.211], [2.231, 1.236, -8.441], [-4.384, 4.99, -8.458], [-2.08, 8.776, -8.443], [4.36, 5.074, -8.442], [0.046, 5.097, -8.445], [2.173, 1.255, -5.757], [-4.346, 5.018, -5.757], [-2.173, 8.782, -5.757], [4.346, 5.018, -5.757], [0.0, 5.018, -5.757], [-4.346, 7.528, -4.877], [-2.173, 3.764, -4.877], [0.0, 7.528, -4.877], [0.0, 0.0, -4.877], [2.173, 3.764, -4.877], [-4.346, 7.528, -2.212], [-2.173, 3.764, -2.212], [0.0, 7.528, -2.212], [0.0, 0.0, -2.212], [2.173, 3.764, -2.212], [2.173, 1.255, -1.332], [-4.346, 5.018, -1.332], [-2.173, 8.782, -1.332], [4.346, 5.018, -1.332], [0.0, 5.018, -1.332], [2.173, 1.255, 1.332], [-4.346, 5.018, 1.332], [-2.173, 8.782, 1.332], [4.346, 5.018, 1.332], [0.0, 5.018, 1.332], [-4.346, 7.528, 2.212], [-2.173, 3.764, 2.212], [0.0, 7.528, 2.212], [0.0, 0.0, 2.212], [2.173, 3.764, 2.212], [-4.346, 7.528, 4.877], [-2.173, 3.764, 4.877], [0.0, 7.528, 4.877], [0.0, 0.0, 4.877], [2.173, 3.764, 4.877], [2.173, 1.255, 5.757], [-4.346, 5.018, 5.757], [-2.173, 8.782, 5.757], [4.346, 5.018, 5.757], [0.0, 5.018, 5.757], [2.224, 1.178, 8.414], [-4.301, 5.071, 8.408], [-2.224, 8.748, 8.479], [4.34, 4.917, 8.424], [0.082, 4.973, 8.38], [0.026, 7.518, 9.194], [2.158, 3.68, 9.394], [-2.123, 3.732, 9.336], [-4.341, 7.488, 9.526], [0.013, 0.054, 9.459], [0.11, 2.41, 10.875], [-1.507, 5.338, 11.673], [-4.271, 5.881, 11.926], [0.356, 7.58, 11.977], [-0.07, 3.231, 13.423], [-1.208, 8.843, 14.648], [-4.456, 6.993, 14.661], [2.44, 2.556, 14.72], [5.696, 4.452, 14.726], [-2.629, 3.78, 14.732], [0.651, 5.629, 14.773], [1.344, 8.199, 15.221], [-1.902, 6.313, 15.278], [-3.721, 9.482, 15.34], [-6.999, 7.579, 15.348], [3.18, 5.045, 15.339], [-1.188, 8.826, 17.446], [-4.445, 6.943, 17.455], [-2.617, 3.803, 17.461], [2.422, 2.549, 17.466], [5.705, 4.445, 17.466], [0.622, 5.672, 17.471], [1.351, 8.194, 17.997], [-1.901, 6.303, 17.99], [-6.988, 7.58, 18.018], [3.164, 5.057, 18.029], [-3.722, 9.452, 18.047], [-0.098, 3.177, 18.142], [-6.074, 6.005, 19.633], [-2.814, 7.872, 19.638], [0.812, 1.596, 19.675], [4.066, 3.498, 19.647], [-1.008, 4.758, 19.671], [2.253, 6.623, 19.628], [-2.094, 10.383, 20.273], [-5.344, 8.516, 20.277], [-1.729, 2.24, 20.295], [1.533, 4.107, 20.302], [-3.547, 5.363, 20.279], [-0.275, 7.265, 20.282], [-6.072, 6.011, 22.422], [-2.818, 7.868, 22.419], [0.803, 1.604, 22.441], [4.061, 3.504, 22.43], [-1.0, 4.746, 22.448], [2.254, 6.609, 22.442], [-2.092, 10.379, 23.054], [-5.351, 8.52, 23.086], [-1.734, 2.244, 23.07], [1.534, 4.104, 23.1], [-3.539, 5.358, 23.067], [-0.279, 7.261, 23.065]]}}, {"contact_face": "(110)", "contact_strains_percent": [2.7, 1.9], "area_angstrom2": 81.8, "formula": "Cd35Sc33Se43Si24", "electron_barrier_eV": -0.37, "hole_barrier_eV": 1.79, "interface_energy_J_per_m2": -0.98, "rough_electron_barrier_at_the_opposite_face_eV": 0.12, "depth_of_the_deepest_atom_whose_bonding_differs_from_the_bulks_angstrom": 4.1, "k_mesh": [4, 4, 1], "largest_force_eV_per_angstrom": 0.082, "relaxation_settled": true, "thickest_mixed_layer_angstrom": 2.0, "contact_atoms": 57, "contact_atoms_over_3.6_angstrom_from_the_semiconductors": 39, "structure_from_the_learned_potential": {"lattice_angstrom": [[6.519, 3.764, 0.0], [-8.692, 7.528, 0.0], [-2.402, 4.127, 40.315]], "species": ["Si", "Si", "Si", "Si", "Si", "Si", "Si", "Si", "Sc", "Sc", "Sc", "Sc", "Sc", "Sc", "Sc", "Sc", "Se", "Se", "Se", "Se", "Se", "Se", "Se", "Cd", "Cd", "Cd", "Cd", "Cd", "Se", "Se", "Se", "Se", "Se", "Cd", "Cd", "Cd", "Cd", "Cd", "Se", "Se", "Se", "Se", "Se", "Cd", "Cd", "Cd", "Cd", "Cd", "Se", "Se", "Se", "Se", "Se", "Cd", "Cd", "Cd", "Cd", "Cd", "Se", "Se", "Se", "Se", "Se", "Cd", "Cd", "Cd", "Cd", "Cd", "Se", "Se", "Se", "Se", "Se", "Cd", "Cd", "Cd", "Cd", "Cd", "Se", "Se", "Se", "Se", "Se", "Cd", "Cd", "Cd", "Cd", "Sc", "Se", "Cd", "Se", "Se", "Se", "Se", "Se", "Sc", "Sc", "Sc", "Sc", "Sc", "Sc", "Sc", "Sc", "Si", "Si", "Si", "Si", "Si", "Si", "Si", "Si", "Sc", "Sc", "Sc", "Sc", "Sc", "Sc", "Sc", "Sc", "Si", "Si", "Si", "Si", "Si", "Si", "Si", "Si", "Sc", "Sc", "Sc", "Sc", "Sc", "Sc", "Sc", "Sc"], "cartesian_positions_angstrom": [[3.946, 5.88, -16.178], [0.697, 4.003, -16.172], [-5.292, 6.824, -16.141], [-2.022, 8.711, -16.134], [1.599, 6.192, -15.519], [-7.622, 7.111, -15.457], [-4.363, 8.989, -15.454], [-1.642, 4.281, -15.457], [-0.266, 1.891, -14.611], [-2.955, 6.548, -14.604], [3.008, 3.756, -14.6], [0.298, 8.448, -14.57], [-3.338, 3.165, -13.414], [0.181, 5.2, -13.4], [-5.924, 7.956, -13.201], [-2.673, 9.826, -13.198], [4.653, 4.742, -12.761], [-4.471, 5.508, -12.749], [1.315, 2.826, -12.735], [-1.302, 7.336, -12.724], [-4.389, 9.036, -11.456], [-7.464, 6.841, -11.484], [1.7, 6.041, -11.357], [2.15, 3.869, -9.665], [0.08, 7.44, -9.589], [0.136, -0.021, -9.15], [-4.311, 7.68, -9.166], [-2.251, 3.726, -8.708], [2.189, 1.466, -8.393], [-4.428, 5.112, -8.466], [-1.992, 8.711, -8.398], [4.364, 4.91, -8.469], [-0.016, 4.991, -8.421], [2.173, 1.255, -5.757], [-4.346, 5.018, -5.757], [-2.173, 8.782, -5.757], [4.346, 5.018, -5.757], [0.0, 5.018, -5.757], [-4.346, 7.528, -4.877], [-2.173, 3.764, -4.877], [0.0, 7.528, -4.877], [0.0, 0.0, -4.877], [2.173, 3.764, -4.877], [-4.346, 7.528, -2.212], [-2.173, 3.764, -2.212], [0.0, 7.528, -2.212], [0.0, 0.0, -2.212], [2.173, 3.764, -2.212], [2.173, 1.255, -1.332], [-4.346, 5.018, -1.332], [-2.173, 8.782, -1.332], [4.346, 5.018, -1.332], [0.0, 5.018, -1.332], [2.173, 1.255, 1.332], [-4.346, 5.018, 1.332], [-2.173, 8.782, 1.332], [4.346, 5.018, 1.332], [0.0, 5.018, 1.332], [-4.346, 7.528, 2.212], [-2.173, 3.764, 2.212], [0.0, 7.528, 2.212], [0.0, 0.0, 2.212], [2.173, 3.764, 2.212], [-4.346, 7.528, 4.877], [-2.173, 3.764, 4.877], [0.0, 7.528, 4.877], [0.0, 0.0, 4.877], [2.173, 3.764, 4.877], [2.173, 1.255, 5.757], [-4.346, 5.018, 5.757], [-2.173, 8.782, 5.757], [4.346, 5.018, 5.757], [0.0, 5.018, 5.757], [2.251, 1.221, 8.413], [-4.451, 5.052, 8.414], [-2.199, 8.592, 8.416], [4.486, 5.06, 8.351], [0.119, 5.105, 8.354], [-2.158, 3.86, 9.012], [-2.113, 11.192, 9.236], [2.303, 3.799, 9.23], [-0.026, 7.522, 9.51], [-4.379, 7.451, 9.69], [-0.192, 1.494, 11.38], [-1.435, 3.979, 11.54], [1.441, 3.947, 11.699], [-0.369, 6.644, 12.136], [-5.006, 6.644, 12.255], [-3.878, 4.259, 12.657], [-3.231, 10.272, 12.496], [2.283, 1.322, 12.742], [-0.269, 9.362, 14.032], [-3.427, 7.545, 14.103], [2.425, 4.66, 14.135], [-0.844, 2.784, 14.296], [-2.204, 5.115, 14.76], [1.189, 7.056, 14.828], [0.602, 0.494, 14.819], [3.701, 2.304, 14.89], [-1.843, 8.448, 16.035], [-5.144, 6.549, 16.035], [4.068, 5.573, 16.089], [0.838, 3.726, 16.092], [-0.479, 6.001, 16.831], [5.505, 3.171, 16.848], [-3.717, 4.119, 16.862], [2.222, 1.264, 16.893], [-2.818, 6.31, 17.523], [0.446, 8.184, 17.531], [3.149, 3.456, 17.581], [-0.117, 1.578, 17.588], [-1.426, 3.887, 18.526], [-4.142, 8.579, 18.495], [1.824, 5.764, 18.514], [-7.408, 6.687, 18.507], [-4.381, 5.244, 19.553], [1.58, 2.411, 19.587], [-1.126, 7.12, 19.549], [4.843, 4.292, 19.581], [-5.706, 7.522, 20.542], [0.272, 4.701, 20.561], [-2.451, 9.399, 20.544], [-2.99, 2.817, 20.557], [-8.069, 7.841, 21.153], [-2.091, 5.029, 21.149], [-4.809, 9.727, 21.15], [1.168, 6.909, 21.143], [-0.696, 2.603, 22.14], [-3.41, 7.306, 22.126], [2.566, 4.486, 22.146], [-0.152, 9.187, 22.113], [-3.654, 3.956, 23.183], [-6.366, 8.669, 23.178], [-0.386, 5.842, 23.186], [-3.115, 10.545, 23.181]]}, "structure_relaxed_in_r2scan": {"lattice_angstrom": [[6.519, 3.764, 0.0], [-8.692, 7.528, 0.0], [-2.392, 4.109, 40.345]], "species": ["Si", "Si", "Si", "Si", "Si", "Si", "Si", "Si", "Sc", "Sc", "Sc", "Sc", "Sc", "Sc", "Sc", "Sc", "Se", "Se", "Se", "Se", "Se", "Se", "Se", "Cd", "Cd", "Cd", "Cd", "Cd", "Se", "Se", "Se", "Se", "Se", "Cd", "Cd", "Cd", "Cd", "Cd", "Se", "Se", "Se", "Se", "Se", "Cd", "Cd", "Cd", "Cd", "Cd", "Se", "Se", "Se", "Se", "Se", "Cd", "Cd", "Cd", "Cd", "Cd", "Se", "Se", "Se", "Se", "Se", "Cd", "Cd", "Cd", "Cd", "Cd", "Se", "Se", "Se", "Se", "Se", "Cd", "Cd", "Cd", "Cd", "Cd", "Se", "Se", "Se", "Se", "Se", "Cd", "Cd", "Cd", "Cd", "Sc", "Se", "Cd", "Se", "Se", "Se", "Se", "Se", "Sc", "Sc", "Sc", "Sc", "Sc", "Sc", "Sc", "Sc", "Si", "Si", "Si", "Si", "Si", "Si", "Si", "Si", "Sc", "Sc", "Sc", "Sc", "Sc", "Sc", "Sc", "Sc", "Si", "Si", "Si", "Si", "Si", "Si", "Si", "Si", "Sc", "Sc", "Sc", "Sc", "Sc", "Sc", "Sc", "Sc"], "cartesian_positions_angstrom": [[3.965, 5.866, -16.184], [0.707, 3.976, -16.181], [-5.273, 6.813, -16.166], [-2.016, 8.691, -16.16], [1.599, 6.201, -15.52], [-7.617, 7.106, -15.438], [-4.362, 8.992, -15.434], [-1.64, 4.29, -15.448], [-0.268, 1.892, -14.592], [-2.947, 6.546, -14.572], [3.006, 3.767, -14.593], [0.295, 8.451, -14.558], [-3.324, 3.172, -13.437], [0.167, 5.189, -13.433], [-5.921, 7.946, -13.198], [-2.678, 9.822, -13.2], [4.634, 4.766, -12.728], [-4.48, 5.505, -12.723], [1.309, 2.853, -12.702], [-1.289, 7.34, -12.692], [-4.388, 9.039, -11.44], [-7.488, 6.88, -11.475], [1.715, 6.068, -11.318], [2.139, 3.871, -9.717], [0.076, 7.428, -9.613], [0.133, -0.023, -9.145], [-4.32, 7.684, -9.173], [-2.269, 3.714, -8.703], [2.184, 1.481, -8.375], [-4.436, 5.119, -8.443], [-1.986, 8.699, -8.383], [4.357, 4.897, -8.448], [-0.035, 4.974, -8.399], [2.173, 1.255, -5.757], [-4.346, 5.018, -5.757], [-2.173, 8.782, -5.757], [4.346, 5.018, -5.757], [0.0, 5.018, -5.757], [-4.346, 7.528, -4.877], [-2.173, 3.764, -4.877], [0.0, 7.528, -4.877], [0.0, 0.0, -4.877], [2.173, 3.764, -4.877], [-4.346, 7.528, -2.212], [-2.173, 3.764, -2.212], [0.0, 7.528, -2.212], [0.0, 0.0, -2.212], [2.173, 3.764, -2.212], [2.173, 1.255, -1.332], [-4.346, 5.018, -1.332], [-2.173, 8.782, -1.332], [4.346, 5.018, -1.332], [0.0, 5.018, -1.332], [2.173, 1.255, 1.332], [-4.346, 5.018, 1.332], [-2.173, 8.782, 1.332], [4.346, 5.018, 1.332], [0.0, 5.018, 1.332], [-4.346, 7.528, 2.212], [-2.173, 3.764, 2.212], [0.0, 7.528, 2.212], [0.0, 0.0, 2.212], [2.173, 3.764, 2.212], [-4.346, 7.528, 4.877], [-2.173, 3.764, 4.877], [0.0, 7.528, 4.877], [0.0, 0.0, 4.877], [2.173, 3.764, 4.877], [2.173, 1.255, 5.757], [-4.346, 5.018, 5.757], [-2.173, 8.782, 5.757], [4.346, 5.018, 5.757], [0.0, 5.018, 5.757], [2.259, 1.207, 8.438], [-4.457, 5.047, 8.431], [-2.199, 8.599, 8.442], [4.499, 5.052, 8.382], [0.108, 5.096, 8.379], [-2.17, 3.85, 8.989], [-2.102, 11.187, 9.232], [2.306, 3.788, 9.189], [-0.025, 7.517, 9.497], [-4.38, 7.443, 9.667], [-0.216, 1.474, 11.469], [-1.428, 3.999, 11.559], [1.42, 3.925, 11.694], [-0.328, 6.608, 12.176], [-4.995, 6.642, 12.297], [-3.921, 4.231, 12.611], [-3.294, 10.302, 12.474], [2.299, 1.333, 12.7], [-0.268, 9.387, 14.034], [-3.428, 7.544, 14.112], [2.431, 4.666, 14.112], [-0.855, 2.781, 14.274], [-2.202, 5.119, 14.77], [1.193, 7.074, 14.85], [0.595, 0.507, 14.815], [3.7, 2.302, 14.894], [-1.841, 8.45, 16.03], [-5.139, 6.544, 16.043], [4.068, 5.572, 16.084], [0.831, 3.726, 16.063], [-0.479, 6.0, 16.816], [5.506, 3.157, 16.835], [-3.71, 4.118, 16.855], [2.228, 1.261, 16.882], [-2.823, 6.328, 17.536], [0.433, 8.206, 17.548], [3.132, 3.475, 17.58], [-0.127, 1.593, 17.581], [-1.44, 3.908, 18.528], [-4.147, 8.597, 18.504], [1.819, 5.787, 18.516], [-7.419, 6.708, 18.517], [-4.379, 5.243, 19.551], [1.588, 2.408, 19.583], [-1.121, 7.123, 19.549], [4.844, 4.287, 19.573], [-5.698, 7.505, 20.546], [0.281, 4.682, 20.551], [-2.443, 9.388, 20.546], [-2.98, 2.8, 20.553], [-8.076, 7.858, 21.178], [-2.095, 5.042, 21.163], [-4.817, 9.741, 21.172], [1.163, 6.927, 21.161], [-0.691, 2.601, 22.162], [-3.402, 7.301, 22.149], [2.568, 4.484, 22.16], [-0.146, 9.182, 22.138], [-3.635, 3.928, 23.194], [-6.335, 8.632, 23.197], [-0.37, 5.816, 23.196], [-3.099, 10.502, 23.201]]}}], "notes_on_the_results": {"notes": ["in cells 1 and 2 the two interfaces together are rich in the semiconductor's anions, as the search could choose among a face's endings and add atoms; a real contact with fewer to draw on could have another barrier", "at electron barriers under 0.16 eV the Fermi level is inside r²SCAN's own conduction band, whose electrons may hold the barrier up", "in 1 of its 2 cells the two crystals have mixed, so the interface isn't abrupt: the barrier there is that of the mixed layer found, and not of the contact's own crystal and face, and the interface energy includes the heat of that reaction, as far as this thin cell and short search let it go", "the search could add or remove atoms at the chemical potentials given, as if from a reservoir, and the interface energy includes what that gained; had the two crystals been their only source, with pure elements left over, the same cells would give 0.32 J/m², or less if those elements reacted in turn", "the calculated gap is 0.2 to 0.4 eV narrower than the measured one"]}, "run_times": ["structure search with the learned potential PET-MAD, 4 runs (135 to 176 atoms): 566 to 1,055 s each on 16 vCPUs (AMD EPYC, Intel Xeon).", "r²SCAN relaxation in our DFT code, 2 runs (135 atoms): 281 to 288 s each on 16 vCPUs (AMD EPYC).", "r²SCAN single point in our DFT code (135 atoms): 367 s on 60 vCPUs (AMD EPYC).", "r²SCAN single point in our DFT code (135 atoms): 165 s on 60 vCPUs (Intel Xeon)."]}